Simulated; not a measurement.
{"formula": "PuIF", "space_group": "P4/nmm", "property": "plasma frequency and Fermi velocity", "method": {"name": "r²SCAN+rVV10", "program": "The DFT code and BoltzTraP2 26.3.1", "known_error": "In our tests on 28 metals, its plasma frequencies missed the measured ones by 13% in the median and were mostly too high, most of all in the magnets Fe and FeSn, at 1.7 and 2.6 times the measured."}, "notes": ["BoltzTraP2 interpolated the bands from 198 irreducible k-points. The sums over the Fermi surface are at 300 K, without spin–orbit coupling. The plasma frequency is Drude's, unscreened. All electrons are taken to have one mean free path λ, which isn't calculated. Correlations that make electrons heavier are left out.", "In reality an actinide's 5f bands are much changed by spin–orbit coupling and by correlation, which are left out, so these figures are only a rough guide wherever those bands reach the Fermi level.", "These are the figures of the magnetic order that is given, and can change much with that order.", "The remaining notes are on the crystal's structure and ground state.", "A partly filled 5f shell has several states in r²SCAN, and a calculation can end in one that is up to 0.1 eV per atom above the lowest, with another gap and another ranking of the magnetic orders. In our tests, r²SCAN's volumes for metals with moments on plutonium ran from 6% too small to 10% too large.", "The ground state's moments on plutonium are the spins alone, without the orbital moments that spin–orbit coupling brings. The real moments on plutonium, and their order, may be quite different, and in many such metals they vanish.", "DFT can miss strong correlation in the 5f bands of plutonium, so the real states at the Fermi level may be quite different.", "Without a U, r²SCAN+rVV10 can turn an insulating oxide or halide with moments into a metal.", "r²SCAN+rVV10 can give a metal moments that are too large, or that the real one lacks, and can choose the wrong order."], "caution": "Some of these results are doubtful; see the notes after them.", "values": {"plasma_frequency_eV": 1.02, "rms_fermi_velocity_1e5_m_per_s": 1.11, "resistivity_times_mean_free_path_1e-16_ohm_m2": 102, "lowest_plasma_frequency_eV": 0.05, "highest_plasma_frequency_eV": 1.24, "resistivity_times_mean_free_path_along_best_axis_1e-16_ohm_m2": 68.8, "resistivity_times_mean_free_path_along_worst_axis_1e-16_ohm_m2": null}, "structure": {"origin_choice": 2, "cell": {"a": 4.284, "c": 7.818}, "sites": [["Pu", "2c", 0.25, 0.25, 0.1796], ["I", "2c", 0.25, 0.25, 0.6521], ["F", "2a", 0.75, 0.25, 0]], "relaxed_in": "r²SCAN+rVV10", "starting_structure": "a calculated one from the Alexandria database"}, "ground_state": {"method": "r²SCAN+rVV10", "program": "dft", "energy_above_hull_meV_per_atom": 31, "magnetic_order": "antiferromagnetic", "kind_of_order_is_decided_in_this_method": false}, "notes_on_the_results": {"notes": ["The plasma frequency is 1.24 eV in the ab plane and 0.05 along c, with a root mean square of 1.02. On their own k-mesh, these sums have 0.77 states per eV and atom at the Fermi level.", "The resistivity times λ is 68.8 × 10⁻¹⁶ Ω m² in the ab plane and 4800 along c, with a harmonic mean of 102. A product of over 999 isn't given as a value, since it is only rough, and the k-mesh's noise can make it far too low.", "A plasma frequency under 0.2 eV may be mostly the k-mesh's noise.", "The remaining notes are on the crystal's structure and ground state.", "The crystal's relaxation moved far from the starting structure.", "The crystal's strongest bonds, judged by their lengths, formed layers before its relaxation, and now form a three-dimensional network.", "The magnetic order is undecided, since the lowest states are too close to rank with confidence.", "Spin–orbit coupling takes the ground state's density of states at the Fermi level from 0.71 to 0.00 per eV per atom. So large a change may come from a sharp peak, and is then unreliable."]}, "run_times": {"this_property": ["r²SCAN+rVV10 single point with band energies, 5 runs (12 atoms, 324 k-points, spin-polarised): from 39 s (bands at 40 k-points) to 95 s (bands at 320 k-points) on 16 vCPUs (Intel Xeon), summing to 5.5 min.", "BoltzTraP2, band interpolation and Boltzmann transport, 3 runs (12 atoms, 20 bands): from 4 s (40 irreducible k-points) to 6 s (198 irreducible k-points) on 4 vCPUs (AMD EPYC), summing to 15 s.", "Together these used 90 vCPU-minutes."]}}